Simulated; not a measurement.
{"formula": "AgBiO2", "space_group": "P6_3/mmc", "property": "Bader charges", "method": {"name": "r²SCAN, with Bader's analysis of the density", "program": "our DFT code", "known_error": "In our tests on over 100 crystals, our DFT code's and VASP's mean charges of an element differed by 0.01 e in the median, and by about 0.3 e at most, in perchlorates, where our DFT code's match a calculation with all the electrons."}, "notes": ["A Bader charge is not an oxidation state: in a salt it's usually smaller, and in an alloy it also counts how the atoms share the space.", "Our own script averages the atoms' charges, and gives any maximum of the density on a bond between two like atoms of a non-metal or metalloid to those atoms.", "The values leave out spin–orbit coupling.", "The remaining notes are on the crystal's structure and ground state.", "r²SCAN puts Cu's and Ag's filled d levels too high, so such a compound's gap is typically 0.8 to 1.5 eV too narrow, and can close.", "With spin–orbit coupling a gap in r²SCAN is usually too narrow, so it needn't be nearer the real one than the gap without."], "caution": "The crystal's structure or ground state is in some doubt; see the notes after the results.", "values": {"mean_charges_e": {"Ag": 0.49, "Bi": 1.95, "O": -1.22}, "mean_basin_volumes_Å3": {"Ag": 25.8, "Bi": 18.5, "O": 14.6}}, "structure": {"cell": {"a": 3.652, "c": 12.726}, "sites": [["Ag", "2c", "1/3", "2/3", 0.25], ["Bi", "2a", 0, 0, 0], ["O", "4f", "1/3", "2/3", 0.0882]], "relaxed_in": "r²SCAN", "starting_structure": "a calculated one from the Alexandria database"}, "ground_state": {"method": "r²SCAN", "program": "our DFT code", "energy_above_hull_meV_per_atom": 102, "magnetic_order": "none"}, "notes_on_the_results": {"notes": ["The remaining notes are on the crystal's structure and ground state.", "Another structure of this formula, one from the Materials Project in space group P2_1/m, lies 89 meV per atom below the crystal."]}, "run_times": {"this_property": ["Our DFT code, r²SCAN single point with Bader charges (8 atoms, 300 k-points): 7 s on 4 vCPUs (AMD EPYC)."]}}